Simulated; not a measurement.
{"formula": "RbCuMgS2", "space_group": "Cmme", "property": "effective masses", "method": {"name": "r²SCAN+rVV10 without spin–orbit coupling or phonons, as the bare bands' conductivity masses, averaged over each edge's carriers at 300 K", "program": "The DFT code and BoltzTraP2 26.3.1", "known_error": "In our tests against HSE06 with spin–orbit coupling, r²SCAN's mean masses were 8% off for the electrons of 12 semiconductors and 13% off for the holes of nine, which were mostly too light."}, "notes": ["A carrier's mass is the harmonic mean over directions.", "The distance to the next band is the least at one k-point, among the states within 0.1 eV of the edge.", "Values are capped at 50 mₑ. A heavier mass is only rough, and the interpolation's noise can make it far too light.", "Coordinates of k are in the reciprocal axes of the conventional cell.", "The remaining notes are on the crystal's structure and ground state.", "r²SCAN+rVV10 puts Cu's and Ag's filled d levels too high, so such a compound's gap is typically 0.6 to 1.1 eV too narrow, and can close."], "structure": {"cell": {"a": 6.154, "b": 13.719, "c": 5.615}, "sites": [["Rb", "4g", 0, 0.25, 0.2308], ["Cu", "4c", 0, 0, 0], ["Mg", "4b", 0.25, 0, 0.5], ["S", "8m", 0, 0.1069, 0.7218]], "relaxed_in": "r²SCAN+rVV10", "starting_structure": "a calculated one from the Alexandria database"}, "values": {"electron_mass_mₑ": 0.45, "electron_masses_by_direction_mₑ": {"along c": 0.4, "along b": 0.47, "along a": 0.51}, "electron_density_of_states_mass_mₑ": 0.48, "effective_density_of_conduction_states_at_300_K_per_cm3": 8.4e+18, "conduction_bottom_at": "zone-boundary point k = (0, 1, 0)", "distance_to_the_next_conduction_band_eV": 0.35, "hole_mass_mₑ": 1.4, "hole_masses_by_direction_mₑ": {"along a": 0.63, "along c": 1.9, "along b": "over 50"}, "hole_density_of_states_mass_mₑ": 3.2, "effective_density_of_valence_states_at_300_K_per_cm3": 1.4e+20, "valence_top_at": "Γ", "distance_to_the_next_valence_band_eV": 0.25}, "ground_state": {"method": "r²SCAN+rVV10", "program": "dft", "energy_above_hull_meV_per_atom": 12, "magnetic_order": "none"}, "notes_on_the_results": {"notes": ["The valence band comes within 0.02 eV of its top at the zone-boundary point k = (0, 1, 0) too.", "Holes, whose edge lies at Γ: 0.63 mₑ along a, 1.87 along c and 53 along b, with a harmonic mean of 1.41. Their band comes within 0.02 eV of that edge at the zone-boundary point k = (0, 1, 0), where the gap counts as direct. Their density-of-states mass, with all bands and valleys, is 3.22 mₑ. At the edge's own wavevector, the next band lies 0.33 eV lower. Among the states within 0.1 eV of the edge, that vertical distance falls to about 0.25 eV.", "The remaining notes are on the crystal's structure and ground state.", "The crystal's relaxation began in space group P2/c with 10 atoms in the primitive cell, and ended within 0.03 Å of the higher symmetry of space group Cmme."]}, "run_times": {"this_property": ["r²SCAN+rVV10 single point with band energies, 6 runs (10 atoms, 36 k-points): from 7 s (bands at 70 k-points) to 21 s (bands at 65 k-points) on 16 vCPUs, summing to 81 s.", "BoltzTraP2, band interpolation and Boltzmann transport (10 atoms, 5 bands, 640 irreducible k-points): 30 s on 4 vCPUs (AMD EPYC).", "Together these used 24 vCPU-minutes."]}}